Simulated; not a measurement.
{"molecule": "MoCp2Cl", "what": "How chlorobis(cyclopentadienyl)molybdenum ionises, takes up an electron and breaks into ions, in the gas", "formula": "C10H10ClMo", "ligands": {"Cp": "cyclopentadienyl"}, "about": "Each species is calculated as one molecule in vacuum, in its lowest form found. Molecules are chosen to fill series, and some have never been made.", "series": ["The ions of MCp2Cl, in the gas", "The ions of MoClX2, in the gas", "The ions of MoCp2X, in the gas", "The ions of MoCpₙCl, in the gas", "The ions of MoCp₃₋ₙClₙ, in the gas", "The ions of MoCp2Clₙ, in the gas", "Ions by the loss of Cp from MCp2Cl, in the gas", "Ions by the loss of X from MoClX2, in the gas", "Ions by the loss of Cp from MoCp2X, in the gas", "Ions by the loss of Cp from MoCp2Clₙ, in the gas", "Ions by the loss of Cl from MCp2Cl, in the gas", "Ions by the loss of Cl from MoClX2, in the gas", "Ions by the loss of X from MoCp2X, in the gas", "Ions by the loss of Cl from MoCpₙCl, in the gas", "Ions by the loss of Cl from MoCp₃₋ₙClₙ, in the gas"], "method": {"program": "PySCF 2.15.1, with density fitting. Our own code converges most of its orbitals, by direct minimisation, moves the atoms, and does some of its sums in a faster order.", "structures": "Relaxed in ωB97X-D3(BJ) and def2-TZVP (def2-SVP on C and H past 12 atoms), with core potentials beyond Kr, and with diffuse s and p functions for an anion. Differences of its forces gave the harmonic vibrations. Hirshfeld's charges and spins rest on spherical, spin-restricted Hartree–Fock atoms in their ground configurations, with fractional fillings.", "search": "A neutral's shapes, conformers and spins were searched with the learned potential OrbMol-v2, and then with DFT. Each ion was relaxed in its likely spins, first in def2-SVP, from the neutral's structure, from forms that the potential proposed and, with up to 8 atoms, from stretched and bent ones. It's the lowest form that any start reached, even if its bonds changed. Other isomers weren't searched for, and may lie lower.", "energies": "Differences of single points on those structures, with all electrons and scalar relativity (X2C), in x2c-TZVPPall with diffuse s, p and d functions (on H, x2c-TZVPall with a diffuse s). Each electronic state is the lowest found in ωB97X-D3(BJ), and the other methods start from it. Open shells are unrestricted, and so is a singlet where that was found to lower it. The main method is ωB97M-V, whose VV10 term is added after convergence, and B2GP-PLYP is a double hybrid. Each species has the spin that is lowest in ωB97M-V, unless all three other functionals put another lower. PBE0, and r²SCAN more so, tend to spread a hole or an extra electron too widely, which makes such ions too stable. An anion counts only if it holds its electron, in ωB97M-V and at its own structure, since the energy of one that doesn't depends on the basis.", "shared_terms": "Every method's value includes the same spin–orbit shift, from two-component X2C with Boettger's screening, in a split-valence basis, with 30% exact and 70% non-collinear Slater exchange, whose spin part is scaled where a transition metal's spin would otherwise change. In tests that scaling itself lowered a state by up to 0.14 eV (2% of an ionisation energy), and which states had it isn't recorded. The shift can also miss much of a degenerate level's lowering, which matters most in small radicals of heavy metals. Adiabatic values and thresholds are for 0 K, with the same unscaled zero-point energies. Vertical ones have none. An affinity is positive where the anion lies below the neutral.", "neutrals_whose_search_was_refined_in_PBE0-D3(BJ)_in_dft": ["Cp", "MoCp2"]}, "checks_against_measurements": ["On 24 measured vertical ionisation energies of transition metals' compounds (d⁰ and d¹⁰ halides and oxides, metallocenes and two carbonyls), ωB97M-V is off by a mean of 0.22 eV (2.3%), which passes the limit of 5% that was set beforehand, as do its trends. It had no case like this one, so this counts as unchecked.", "On 23 measured adiabatic ionisation energies of transition metals' compounds (small oxides, carbonyls, Cp compounds and three monofluorides), ωB97M-V is off by a mean of 0.22 eV (2.9%), which passes the limit of 5% that was set beforehand, as do its trends. It had no case like this one, so this counts as unchecked.", "On 36 measured adiabatic electron affinities of transition metals' compounds (mostly oxides and carbonyls, with only two halides), ωB97M-V is off by a mean of 0.20 eV (9.8%), which passes the limit of 12% that was set beforehand, as do its trends. It had no case like this one, so this counts as unchecked.", "On 14 measured vertical detachment energies (two thirds of them of metal halides' closed-shell anions), ωB97M-V is off by a mean of 0.13 eV (2.7%), but that is too few to judge. It gave no value for 1 more. Its mean signed error is -2.0%, and its largest is 0.22 eV. Its differences between related molecules are 17% off, and 5 of the 5 that are clearly not zero have the right sign. The other methods' mean errors are PBE0-D3(BJ) 11.1% on 14, r²SCAN-D4 15.0% on 14, B2GP-PLYP-D3(BJ) 5.4% on 14, CCSD(T) 1.2% on 14.", "On 16 measured thresholds of dissociative ionisation (of halomethanes, three hydrides and three carbonyls), ωB97M-V is off by a mean of 0.25 eV (2.1%), which passes the limit of 3% that was set beforehand, as do its trends. It had no case like this one, so this counts as unchecked.", "Vertical affinities and the other thresholds have no check of their own."], "check_of_the_search": "120 of these molecules, of up to 25 atoms, were drawn at random and calculated again from other starts, with twice the search. Of 63 main-group ones, 59 kept their ionisation energies and adiabatic affinity within 0.05 eV (about 0.5% of an ionisation energy), and in 1 a value changed by over 0.2 eV or only one search found the ion. Of 57 with a transition metal, 54 kept their ionisation energies and adiabatic affinity within 0.05 eV (about 0.5% of an ionisation energy), and in none a value changed by over 0.2 eV or only one search found the ion.", "check_in_a_second_code": "Psi4 1.11 repeated ωB97M-V's single points for 56 small molecules drawn at random, from its own first guess and with no search for the electronic state. Of 99 adiabatic ionisation energies and affinities, 88 agree within 0.02 eV (about 0.2% of an ionisation energy, or 1% of an affinity), and 9 differ by over 0.1 eV. In 8 of those Psi4's total energies are the higher, as they would be if it stopped in a higher state. The median difference is 0.3 meV. ", "doubts": ["Some of these results are doubtful; see the notes after them."], "ionisation": {"vertical_ionisation_energy": {"eV": {"ωB97M-V": 6.38, "PBE0-D3(BJ)": 6.3, "r²SCAN-D4": 6.23, "B2GP-PLYP-D3(BJ)": 6.31}, "agreement": "They agree on its sign, and span 0.15 eV (2% of ωB97M-V's).", "of_which_eV": {"spin–orbit": -0.01}}, "adiabatic_ionisation_energy": {"eV": {"ωB97M-V": 6.29, "PBE0-D3(BJ)": 6.24, "r²SCAN-D4": 6.22, "B2GP-PLYP-D3(BJ)": 6.07}, "agreement": "They agree on its sign, and span 0.22 eV (3% of ωB97M-V's).", "of_which_eV": {"zero-point": 0.04, "spin–orbit": -0.01}}, "the_ion's_relaxation_from_the_neutral's_structure_in_ωB97M-V_eV": -0.14, "the_orbital_that_is_emptied_in_ωB97M-V": {"percent_on": {"Mo 4d": 70, "C 2p": 18, "Cl 3p": 11}, "rms_radius_Å": 1.7, "note": "One of the two states is a broken-symmetry singlet, which can make this orbital too local.", "without_that_electron_it_is_a": "singlet"}}, "attachment": {"vertical_electron_affinity": {"eV": {"ωB97M-V": 0.65, "PBE0-D3(BJ)": 0.64, "r²SCAN-D4": 0.62, "B2GP-PLYP-D3(BJ)": 0.78}, "agreement": "They agree on its sign, and span 0.16 eV (25% of ωB97M-V's).", "of_which_eV": {"spin–orbit": 0.0}}, "adiabatic_electron_affinity": {"eV": {"ωB97M-V": 1.04, "PBE0-D3(BJ)": 1.03, "r²SCAN-D4": 1.04, "B2GP-PLYP-D3(BJ)": 1.2}, "agreement": "They agree on its sign, and span 0.17 eV (16% of ωB97M-V's).", "of_which_eV": {"zero-point": 0.08, "spin–orbit": 0.0}}, "anion's_vertical_detachment_energy": {"eV": {"ωB97M-V": 1.35, "PBE0-D3(BJ)": 1.29, "r²SCAN-D4": 1.3, "B2GP-PLYP-D3(BJ)": 1.49}, "agreement": "They agree on its sign, and span 0.20 eV (15% of ωB97M-V's).", "of_which_eV": {"spin–orbit": -0.01}}, "the_ion's_relaxation_from_the_neutral's_structure_in_ωB97M-V_eV": -0.3, "the_extra_electron's_orbital_in_the_relaxed_anion_in_ωB97M-V": {"percent_on": {"Mo 4d": 79, "C 2p": 14}, "rms_radius_Å": 1.6, "without_that_electron_it_is_a": "doublet"}}, "breaking": {"a_threshold_is": "The least energy that an electron has to bring, for two parts at rest in their lowest forms. An ion can appear later than that, since no barrier or rate of breaking is calculated, and attachment happens only at the molecule's resonances, which aren't calculated either. A negative threshold means that the step gives out energy. To break a bond into neutrals or an ion pair, an electron usually has to excite the molecule first, which can take several eV more than the energy given. Only the breaks that are listed were calculated, and another, such as one within a ligand or the loss of H2 or HX, may need less.", "breaks": [{"parts": [{"species": "MoCpCl", "name": "chloro(cyclopentadienyl)molybdenum", "spins": {"MoCpCl": "triplet", "MoCpCl⁺": "quartet", "MoCpCl⁻": "doublet"}, "in_ωB97M-V_eV": {"adiabatic ionisation energy": 6.64, "adiabatic electron affinity": 0.92}}, {"species": "Cp", "name": "cyclopentadienyl radical", "spins": {"Cp": "doublet", "Cp⁺": "triplet", "Cp⁻": "singlet"}, "in_ωB97M-V_eV": {"adiabatic ionisation energy": 8.32, "adiabatic electron affinity": 1.78}}], "thresholds": [{"bond dissociation energy at 0 K": "MoCp2Cl → MoCpCl + Cp", "eV": {"ωB97M-V": 3.62, "PBE0-D3(BJ)": 3.49, "r²SCAN-D4": 3.42, "B2GP-PLYP-D3(BJ)": 3.84}, "agreement": "They agree on its sign, and span 0.42 eV (12% of ωB97M-V's).", "of_which_eV": {"zero-point": -0.25, "spin–orbit": 0.0}}, {"dissociative ionisation": "e⁻ + MoCp2Cl → MoCpCl⁺ + Cp + 2 e⁻", "eV": {"ωB97M-V": 10.25, "PBE0-D3(BJ)": 9.99, "r²SCAN-D4": 9.9, "B2GP-PLYP-D3(BJ)": 10.43}, "agreement": "They agree on its sign, and span 0.53 eV (5% of ωB97M-V's).", "of_which_eV": {"zero-point": -0.2, "spin–orbit": 0.0}, "dissociation_energy_of_MoCp2Cl⁺_into_these_in_ωB97M-V_eV": 3.97}, {"dissociative ionisation": "e⁻ + MoCp2Cl → MoCpCl + Cp⁺ + 2 e⁻", "eV": {"ωB97M-V": 11.93, "PBE0-D3(BJ)": 11.74, "r²SCAN-D4": 11.62, "B2GP-PLYP-D3(BJ)": 12.03}, "agreement": "They agree on its sign, and span 0.41 eV (3% of ωB97M-V's).", "of_which_eV": {"zero-point": -0.17, "spin–orbit": 0.0}, "dissociation_energy_of_MoCp2Cl⁺_into_these_in_ωB97M-V_eV": 5.65}, {"dissociative attachment": "e⁻ + MoCp2Cl → MoCpCl⁻ + Cp", "eV": {"ωB97M-V": 2.7, "PBE0-D3(BJ)": 2.75, "r²SCAN-D4": 2.68, "B2GP-PLYP-D3(BJ)": 2.85}, "agreement": "They agree on its sign, and span 0.17 eV (6% of ωB97M-V's).", "of_which_eV": {"zero-point": -0.3, "spin–orbit": -0.01}, "dissociation_energy_of_MoCp2Cl⁻_into_these_in_ωB97M-V_eV": 3.73}, {"dissociative attachment": "e⁻ + MoCp2Cl → MoCpCl + Cp⁻", "eV": {"ωB97M-V": 1.83, "PBE0-D3(BJ)": 1.76, "r²SCAN-D4": 1.73, "B2GP-PLYP-D3(BJ)": 2.01}, "agreement": "They agree on its sign, and span 0.28 eV (15% of ωB97M-V's).", "of_which_eV": {"zero-point": -0.25, "spin–orbit": 0.0}, "dissociation_energy_of_MoCp2Cl⁻_into_these_in_ωB97M-V_eV": 2.87}, {"ion pair": "e⁻ + MoCp2Cl → MoCpCl⁺ + Cp⁻ + e⁻", "eV": {"ωB97M-V": 8.47, "PBE0-D3(BJ)": 8.26, "r²SCAN-D4": 8.21, "B2GP-PLYP-D3(BJ)": 8.6}, "agreement": "They agree on its sign, and span 0.39 eV (5% of ωB97M-V's).", "of_which_eV": {"zero-point": -0.2, "spin–orbit": 0.0}}]}, {"parts": [{"species": "MoCp2", "name": "bis(cyclopentadienyl)molybdenum", "spins": {"MoCp2": "triplet", "MoCp2⁺": "quartet", "MoCp2⁻": "doublet"}, "in_ωB97M-V_eV": {"adiabatic ionisation energy": 5.86, "adiabatic electron affinity": 0.45}}, {"species": "Cl", "name": "chlorine atom", "spins": {"Cl": "doublet", "Cl⁺": "triplet", "Cl⁻": "singlet"}, "in_ωB97M-V_eV": {"adiabatic ionisation energy": 12.99, "adiabatic electron affinity": 3.59}}], "thresholds": [{"bond dissociation energy at 0 K": "MoCp2Cl → MoCp2 + Cl", "eV": {"ωB97M-V": 3.49, "PBE0-D3(BJ)": 3.46, "r²SCAN-D4": 3.56, "B2GP-PLYP-D3(BJ)": 3.63}, "agreement": "They agree on its sign, and span 0.17 eV (5% of ωB97M-V's).", "of_which_eV": {"zero-point": -0.12, "spin–orbit": -0.04}}, {"dissociative ionisation": "e⁻ + MoCp2Cl → MoCp2⁺ + Cl + 2 e⁻", "eV": {"ωB97M-V": 9.35, "PBE0-D3(BJ)": 9.26, "r²SCAN-D4": 9.4, "B2GP-PLYP-D3(BJ)": 9.54}, "agreement": "They agree on its sign, and span 0.28 eV (3% of ωB97M-V's).", "of_which_eV": {"zero-point": -0.05, "spin–orbit": -0.03}, "dissociation_energy_of_MoCp2Cl⁺_into_these_in_ωB97M-V_eV": 3.07}, {"dissociative ionisation": "e⁻ + MoCp2Cl → MoCp2 + Cl⁺ + 2 e⁻", "eV": {"ωB97M-V": 16.48, "PBE0-D3(BJ)": 16.43, "r²SCAN-D4": 16.59, "B2GP-PLYP-D3(BJ)": 16.52}, "agreement": "They agree on its sign, and span 0.16 eV (1% of ωB97M-V's).", "of_which_eV": {"zero-point": -0.12, "spin–orbit": -0.01}, "dissociation_energy_of_MoCp2Cl⁺_into_these_in_ωB97M-V_eV": 10.19}, {"dissociative attachment": "e⁻ + MoCp2Cl → MoCp2⁻ + Cl", "eV": {"ωB97M-V": 3.04, "PBE0-D3(BJ)": 2.97, "r²SCAN-D4": 3.06, "B2GP-PLYP-D3(BJ)": 2.87}, "agreement": "They agree on its sign, and span 0.19 eV (6% of ωB97M-V's).", "of_which_eV": {"zero-point": -0.22, "spin–orbit": -0.04}, "dissociation_energy_of_MoCp2Cl⁻_into_these_in_ωB97M-V_eV": 4.08}, {"dissociative attachment": "e⁻ + MoCp2Cl → MoCp2 + Cl⁻", "eV": {"ωB97M-V": -0.09, "PBE0-D3(BJ)": -0.06, "r²SCAN-D4": -0.01, "B2GP-PLYP-D3(BJ)": 0.13}, "agreement": "They disagree on its sign, and span 0.22 eV (244% of ωB97M-V's).", "of_which_eV": {"zero-point": -0.12, "spin–orbit": 0.0}, "dissociation_energy_of_MoCp2Cl⁻_into_these_in_ωB97M-V_eV": 0.94}, {"ion pair": "e⁻ + MoCp2Cl → MoCp2⁺ + Cl⁻ + e⁻", "eV": {"ωB97M-V": 5.77, "PBE0-D3(BJ)": 5.74, "r²SCAN-D4": 5.83, "B2GP-PLYP-D3(BJ)": 6.03}, "agreement": "They agree on its sign, and span 0.29 eV (5% of ωB97M-V's).", "of_which_eV": {"zero-point": -0.05, "spin–orbit": 0.01}}]}], "notes": ["In ωB97M-V the lowest dissociative ionisation here is e⁻ + MoCp2Cl → MoCp2⁺ + Cl + 2 e⁻, at 9.35 eV. It's the lowest in the other methods too.", "In ωB97M-V the lowest dissociative attachment here is e⁻ + MoCp2Cl → MoCp2 + Cl⁻, at -0.09 eV. It's the lowest in the other methods too."]}, "structures": [{"species": "MoCp2Cl", "spin": "doublet", "⟨S²⟩_in_ωB97M-V": 0.76, "spins_relaxed": ["doublet", "quartet"], "starts_relaxed": {"by the learned potential": 38, "by DFT": 3}, "in_ωB97X-D3(BJ)": {"parts": [{"part": "Mo", "count": 1, "Hirshfeld_charge_e": 0.41, "Hirshfeld_spin": 0.76}, {"part": "Cp", "count": 2, "distances_Å": {"Mo–C": [2.25, 2.291, 2.292, 2.314, 2.315]}, "Hirshfeld_charge_e": -0.03, "Hirshfeld_spin": 0.07}, {"part": "Cl", "count": 1, "distances_Å": {"Mo–Cl": 2.402}, "Hirshfeld_charge_e": -0.34, "Hirshfeld_spin": 0.09}], "angles_degrees": {"Cl–Mo–Cp": [108], "Cp–Mo–Cp": [144]}, "zero_point_energy_eV": 4.703, "atoms_Å": "Mo 0.000 0.000 0.000; C 1.314 1.886 0.275; C 0.610 2.014 -0.964; C 1.005 0.962 -1.820; C 1.959 0.175 -1.092; C 2.155 0.754 0.207; H 1.165 2.518 1.149; H -0.157 2.756 -1.176; H 0.677 0.803 -2.846; H 2.499 -0.683 -1.486; H 2.844 0.410 0.975; C 0.281 -2.060 0.967; C 0.399 -2.164 -0.460; C -0.862 -1.837 -1.063; C -1.746 -1.521 -0.007; C -1.047 -1.657 1.234; H 1.051 -2.284 1.702; H 1.284 -2.500 -0.995; H -1.103 -1.866 -2.124; H -2.768 -1.162 -0.116; H -1.456 -1.419 2.214; Cl -1.624 1.381 1.107"}}, {"species": "MoCp2Cl⁺", "spin": "singlet", "spins_relaxed": ["singlet", "triplet"], "electronic_energies_of_other_low_spins_over_this_one_eV": {"triplet": {"ωB97M-V": 0.06, "PBE0-D3(BJ)": -0.03, "r²SCAN-D4": -0.02, "B2GP-PLYP-D3(BJ)": 0.23}}, "starts_relaxed": {"by the learned potential": 52, "by DFT": 6}, "in_ωB97X-D3(BJ)": {"parts": [{"part": "Mo", "count": 1, "Hirshfeld_charge_e": 0.55}, {"part": "Cp", "count": 2, "distances_Å": {"Mo–C": [2.262, 2.277, 2.279, 2.333, 2.335]}, "Hirshfeld_charge_e": 0.3}, {"part": "Cl", "count": 1, "distances_Å": {"Mo–Cl": 2.273}, "Hirshfeld_charge_e": -0.14}], "angles_degrees": {"Cl–Mo–Cp": [110], "Cp–Mo–Cp": [139]}, "zero_point_energy_eV": 4.745, "atoms_Å": "Mo 0.000 0.000 0.000; C 1.694 0.952 1.295; C 0.533 1.770 1.333; C 0.319 2.240 -0.002; C 1.299 1.657 -0.867; C 2.159 0.883 -0.042; H 2.114 0.405 2.140; H -0.026 2.056 2.222; H -0.424 2.975 -0.299; H 1.424 1.845 -1.932; H 2.995 0.275 -0.390; C -1.467 -0.011 -1.741; C -1.498 -1.325 -1.200; C -1.961 -1.258 0.138; C -2.228 0.099 0.461; C -1.962 0.863 -0.721; H -1.204 0.261 -2.762; H -1.148 -2.227 -1.704; H -2.024 -2.100 0.828; H -2.638 0.471 1.399; H -2.168 1.922 -0.845; Cl 1.042 -1.968 0.455"}}, {"species": "MoCp2Cl⁻", "spin": "singlet", "spins_relaxed": ["singlet", "triplet"], "starts_relaxed": {"by the learned potential": 78, "by DFT": 6}, "in_ωB97X-D3(BJ)": {"parts": [{"part": "Mo", "count": 1, "Hirshfeld_charge_e": 0.35}, {"part": "Cp", "count": 2, "distances_Å": {"Mo–C": [2.209, 2.21, 2.3, 2.3, 2.304]}, "Hirshfeld_charge_e": -0.47}, {"part": "Cl", "count": 1, "distances_Å": {"Mo–Cl": 2.54}, "Hirshfeld_charge_e": -0.42}], "angles_degrees": {"Cl–Mo–Cp": [107], "Cp–Mo–Cp": [146]}, "zero_point_energy_eV": 4.621, "atoms_Å": "Mo 0.000 0.000 0.000; C 1.874 1.331 0.070; C 0.738 2.164 0.283; C -0.140 2.137 -0.839; C 0.453 1.227 -1.781; C 1.687 0.733 -1.224; H 2.727 1.206 0.734; H 0.524 2.681 1.216; H -1.052 2.716 -0.969; H 0.063 1.003 -2.773; H 2.395 0.071 -1.722; C 0.268 -2.236 0.471; C 0.479 -1.951 -0.922; C -0.755 -1.457 -1.480; C -1.746 -1.431 -0.439; C -1.089 -1.891 0.738; H 0.983 -2.664 1.169; H 1.400 -2.139 -1.473; H -0.931 -1.207 -2.526; H -2.794 -1.153 -0.537; H -1.537 -1.891 1.730; Cl -0.806 0.628 2.325"}}], "notes_on_the_results": {"doubts": ["The methods disagree on the spin of MoCp2Cl⁺: the triplet is lower in PBE0-D3(BJ) and r²SCAN-D4, by up to 0.03 eV. The relaxed MoCp2Cl⁺ is taken as the singlet in every method.", "In ωB97M-V, MoCp2Cl⁺ at the neutral's structure is a mixture of spins (⟨S²⟩ is 0.29, against 0.00 for a pure singlet), and no energy is corrected for that."]}, "run_times": ["search over shapes, conformers and spins, with the learned potential OrbMol-v2, 2 runs (12 to 22 atoms): 37 to 152 s each on 4 vCPUs (AMD EPYC, Intel Xeon).", "ωB97X-D3(BJ) relaxations of a neutral species, with its vibrations, and its single points in four functionals and with spin–orbit coupling, and its ions at that structure, its Hartree–Fock orbitals and its dipole in small fields, in PySCF, 2 runs (21 to 22 atoms): 2,589 to 2,812 s each on 16 vCPUs (AMD EPYC).", "search over the ions' shapes, conformers and spins, with the learned potential OrbMol-v2, 4 runs (10 to 22 atoms): 28 to 421 s each on 4 vCPUs (AMD EPYC, Intel Xeon).", "ωB97X-D3(BJ) relaxations of a cation, with its vibrations, and its single points in four functionals and with spin–orbit coupling, in PySCF, 2 runs (21 to 22 atoms): 1,775 to 2,824 s each on 16 vCPUs (AMD EPYC).", "ωB97X-D3(BJ) relaxations of an anion, with its vibrations, and its single points in four functionals and with spin–orbit coupling, in PySCF, 2 runs (21 to 22 atoms): 2,529 to 3,005 s each on 16 vCPUs (AMD EPYC).", "ωB97X-D3(BJ) relaxations of a neutral species, with its vibrations, and its single points in four functionals and with spin–orbit coupling, and its ions at that structure, its Hartree–Fock orbitals and its dipole in small fields, in PySCF (12 atoms): 2,720 s on 8 vCPUs (AMD EPYC).", "ωB97X-D3(BJ) relaxations of a cation, with its vibrations, and its single points in four functionals and with spin–orbit coupling, in PySCF (12 atoms): 1,480 s on 8 vCPUs (AMD EPYC).", "ωB97X-D3(BJ) relaxations of an anion, with its vibrations, and its single points in four functionals and with spin–orbit coupling, in PySCF (12 atoms): 2,426 s on 8 vCPUs (AMD EPYC).", "ωB97X-D3(BJ) relaxations of a neutral species, with its vibrations, and its single points in four functionals and with spin–orbit coupling, and its ions at that structure, its Hartree–Fock orbitals and its dipole in small fields, in PySCF, 2 runs (1 to 10 atoms): 20 to 519 s each on 4 vCPUs (AMD EPYC).", "ωB97X-D3(BJ) relaxations of a cation, with its vibrations, and its single points in four functionals and with spin–orbit coupling, in PySCF, 2 runs (1 to 10 atoms): 14 to 537 s each on 4 vCPUs (AMD EPYC).", "ωB97X-D3(BJ) relaxations of an anion, with its vibrations, and its single points in four functionals and with spin–orbit coupling, in PySCF, 2 runs (1 to 10 atoms): 13 to 441 s each on 4 vCPUs (AMD EPYC).", "a repeat of two charges' ωB97M-V single points, for the orbital between them, in PySCF (22 atoms): 458 s on 16 vCPUs (AMD EPYC)."]}